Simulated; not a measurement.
{"formula": "Fe3Co", "space_group": "Cmcm", "property": "surface energy and work function", "of": {"face": "(0 0 1)", "termination": "Fe3Co, with Fe3Co at 2.01 Å beneath it as cut"}, "method": {"name": "r²SCAN on a slab", "program": "dft", "known_error": "In our r²SCAN tests on four faces of Fe and Ni, work functions were 0.25 to 1.0 eV too low, and Fe's mean surface energy matched measurement; other magnets' are untested."}, "notes": ["The slab was started in the crystal's magnetic order, and no other was tried at the face.", "The surface stress is rough: in our test on one face of a metal, it went from 0.8 to 1.9 N/m with the mesh and the thickness.", "The moments are sizes, for each element's outermost atoms, however deep those lie. Each is within a sphere whose radius is about 0.4 of its atom's shortest bond, so a change in that bond at the face changes the value by that alone.", "The cut breaks 39.4 Fe–Fe (2.47 to 2.84 Å), 26.3 Fe–Co (2.45 to 2.85 Å) and 4.4 Co–Co (2.85 Å) bonds per nm², for the two new faces together.", "The slab is bare and stoichiometric. A learned potential (PET-OMat) chose its cut and starting positions, from which r²SCAN relaxed it. A reconstruction may have been missed, and no other thickness was tried.", "The remaining notes are on the crystal's structure and ground state.", "r²SCAN puts the magnetic metals Cr, Fe and Co too low in energy beside many of their compounds, so one that has been made can seem unstable, most of all where that element is among its competing phases.", "r²SCAN can give a metal moments that are too large, or that the real one lacks, and can choose the wrong order."], "structure": {"cell": {"a": 5.696, "b": 8.019, "c": 4.012}, "sites": [["Fe", "4c", 0, 0.1221, 0.25], ["Fe", "8g", 0.2477, 0.3746, 0.25], ["Co", "4c", 0, 0.6261, 0.25]], "relaxed_in": "r²SCAN", "starting_structure": "a calculated one from the Alexandria database", "slab": {"atoms": 24, "thickness_A": 12.0, "surface_cell": {"a": 4.92, "b": 4.92, "gamma": 109.2}}}, "values": {"surface_energy_J_per_m2": 2.65, "work_function_eV": 4.92, "tensile_surface_stress_averaged_over_directions_N_per_m": 2.2, "outer_atoms_move_out_from_slab_middle_A": {"Fe": 0.01, "Co": -0.07}, "moment_within_spheres_of_topmost_atoms_μB": {"Fe": 2.99, "Co": 1.96}, "their_moment_within_spheres_in_the_crystal_μB": {"Fe": 2.81, "Co": 1.92}}, "ground_state": {"method": "r²SCAN", "program": "dft", "energy_above_hull_meV_per_atom": 6, "magnetic_order": "ferromagnetic"}, "run_times": {"this_property": ["The learned potential PET-OMat, first guess at the structure, which DFT may not use (8 atoms): 10 s on 4 vCPUs (Intel Xeon).", "The learned potential PET-OMat, screening and relaxations of candidate slabs, 3 runs (at most 96 atoms): from 19 s (1 face) to 95 s (12 faces) on 16 vCPUs, summing to 2.7 min.", "r²SCAN relaxation in a fixed cell, 4 runs (24 atoms, spin-polarised, cell with vacuum): from 41 s (64 k-points, 4 steps) to 80 s (72 k-points, 5 steps) on 16 vCPUs, summing to 3.9 min.", "r²SCAN single point, 7 runs (spin-polarised): from 24 s (8 atoms, 2,057 k-points) to 85 s (24 atoms, 154 k-points, cell with vacuum) on 16 vCPUs (AMD EPYC), summing to 6.2 min.", "Together these used 3.4 vCPU-hours.", "These runs were for 4 cuts of its faces together."]}}